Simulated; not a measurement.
{"formula": "Ti3MnGa2C2", "space_group": "P3m1", "property": "electric field gradients and quadrupole couplings", "method": {"name": "r²SCAN", "program": "dft", "known_error": "In our tests on 74 crystals, none a known magnet or with a U, 83 quadrupole couplings lay typically 10% from the measured ones, but small ones can be far off, and in four salts with nearly degenerate d orbitals Fe's Mössbauer splittings were mostly 1.6 to 3 times too large."}, "notes": ["The gradients are for atoms at rest. Vzz is the tensor's principal value of largest size. A coupling is the size of eQVzz/h, for the isotope's tabulated quadrupole moment Q (Stone, IAEA, INDC(NDS)-0833, 2021). A site's number counts its element's sites in the structure's order.", "The gradients are those of the magnetic state, whose order, uneven filling of the orbitals or slight distortion can give a site a gradient or an asymmetry that the structure's symmetry forbids. Where it makes a site's atoms differ, the largest is given. An NQR line leaves out the hyperfine field of that order, which would split it.", "The remaining notes are on the crystal's structure and ground state.", "r²SCAN can give a metal moments that are too large, or that the real one lacks, and can choose the wrong order."], "caution": "Some of these results are doubtful; see the notes after them.", "structure": {"cell": {"a": 3.037, "c": 13.037}, "sites": [["Ti", "1a", 0, 0, 0], ["Ti", "1a", 0, 0, 0.3346], ["Ti", "1b", "1/3", "2/3", 0.5114], ["Mn", "1b", "1/3", "2/3", 0.8352], ["Ga", "1a", 0, 0, 0.6781], ["Ga", "1b", "1/3", "2/3", 0.1668], ["C", "1c", "2/3", "1/3", 0.4229], ["C", "1c", "2/3", "1/3", 0.9091]], "relaxed_in": "r²SCAN", "starting_structure": "a calculated one from the Open Quantum Materials Database"}, "values": {"sites": {"Ti1": {"Vzz_1e21_V_per_m2": 2.26, "asymmetry": 0.0, "isotope": "49Ti", "quadrupole_coupling_size_MHz": 13.5, "highest_NQR_line_MHz": 2.89}, "Ti2": {"Vzz_1e21_V_per_m2": 2.15, "asymmetry": 0.0, "isotope": "49Ti", "quadrupole_coupling_size_MHz": 12.8, "highest_NQR_line_MHz": 2.75}, "Ti3": {"Vzz_1e21_V_per_m2": 2.0, "asymmetry": 0.0, "isotope": "49Ti", "quadrupole_coupling_size_MHz": 12.0, "highest_NQR_line_MHz": 2.56}, "Mn": {"Vzz_1e21_V_per_m2": -1.02, "asymmetry": 0.0, "isotope": "55Mn", "quadrupole_coupling_size_MHz": 8.11, "highest_NQR_line_MHz": 2.43}, "Ga1": {"Vzz_1e21_V_per_m2": -12.4, "asymmetry": 0.0, "Vzz_axis": "along c", "isotope": "69Ga", "quadrupole_coupling_size_MHz": 51.1, "highest_NQR_line_MHz": 25.5}, "Ga2": {"Vzz_1e21_V_per_m2": -14.8, "asymmetry": 0.0, "Vzz_axis": "along c", "isotope": "69Ga", "quadrupole_coupling_size_MHz": 61.3, "highest_NQR_line_MHz": 30.6}, "C1": {"Vzz_1e21_V_per_m2": 0.28, "asymmetry": 0.0}, "C2": {"Vzz_1e21_V_per_m2": 0.11, "asymmetry": 0.0}}}, "ground_state": {"method": "r²SCAN", "program": "dft", "energy_above_hull_meV_per_atom": 101, "magnetic_order": "antiferromagnetic", "kind_of_order_is_decided_in_this_method": false}, "notes_on_the_results": {"notes": ["By Löwdin's projections, Ga1's p orbital along the axis of Vzz holds 1.03 electrons, and the two across it 0.68 each on average; Ga2's p orbital along the axis of Vzz holds 1.07 electrons, and the two across it 0.66 each on average. These counts move charge from anions to cations, so they compare only between sites with like neighbours, and to about 0.03 electron. In our tests such counts followed large changes of a gradient, but not always those of about 10%.", "At Ti1, Ti2, Ti3, Mn, C1 and C2, a coarser mesh of k-points may change the gradient by up to a quarter, or by 0.04 × 10²¹ V/m² where it is small.", "The remaining notes are on the crystal's structure and ground state.", "The magnetic order is undecided, since the lowest states are too close to rank with confidence."]}, "run_times": {"this_property": ["r²SCAN single point with electric field gradients, 2 runs (16 atoms, spin-polarised): 22 s (512 k-points) and 75 s (882 k-points) on 16 vCPUs.", "r²SCAN single point (16 atoms, 512 k-points, spin-polarised): 39 s on 16 vCPUs (Intel Xeon).", "Together these used 36 vCPU-minutes."]}}